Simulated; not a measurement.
{"formula": "CaAgAs", "space_group": "P2_1/m", "property": "plasma frequency and Fermi velocity", "method": {"name": "r²SCAN", "program": "The DFT code and BoltzTraP2 26.3.1", "known_error": "In our tests on 28 metals, its plasma frequencies missed the measured ones by 13% in the median and were mostly too high, most of all in the magnets Fe and FeSn, at 1.7 and 2.6 times the measured."}, "caution": "Some of these results are doubtful; see the notes after them.", "structure": {"cell": {"a": 7.247, "b": 4.284, "c": 12.423, "beta": 90.19}, "sites": [["Ca", "2e", 0.0343, 0.25, 0.123], ["Ca", "2e", 0.1627, 0.25, 0.4177], ["Ca", "2e", 0.5361, 0.25, 0.2083], ["Ag", "2e", 0.1342, 0.25, 0.7069], ["Ag", "2e", 0.5005, 0.25, 0.5875], ["Ag", "2e", 0.6355, 0.25, 0.9587], ["As", "2e", 0.2498, 0.25, 0.9187], ["As", "2e", 0.7529, 0.25, 0.4141], ["As", "2e", 0.7572, 0.25, 0.7498]], "relaxed_in": "r²SCAN", "starting_structure": "a calculated one from the Alexandria database"}, "values": {"plasma_frequency_eV": null, "rms_fermi_velocity_1e5_m_per_s": null, "resistivity_times_mean_free_path_1e-16_ohm_m2": null}, "ground_state": {"method": "r²SCAN", "program": "dft", "energy_above_hull_meV_per_atom": 8, "magnetic_order": "none"}, "notes_on_the_results": {"notes": ["BoltzTraP2 interpolated the bands from 16748 irreducible k-points. The sums over the Fermi surface are at 300 K, without spin–orbit coupling. The plasma frequency is Drude's, unscreened. All electrons are taken to have one mean free path λ, which isn't calculated. Correlations that make electrons heavier are left out. The figures below failed a check, so they are only a guide, and aren't given as values.", "The plasma frequency is 0.33 eV along b, 0.14 at 2° from [10−1] and 0.13 at 28° from the normal to the bc plane, with a root mean square of 0.22. The root-mean-square velocity is 4.73 × 10⁵ m/s. On their own k-mesh, these sums have 0.002 states per eV and atom at the Fermi level.", "The resistivity times λ is 2400 × 10⁻¹⁶ Ω m² along b, 10000 at 3° from [10−1] and 12000 at 27° from the normal to the bc plane, with a harmonic mean of 5100. A product of over 999 isn't given as a value, since it is only rough, and the k-mesh's noise can make it far too low.", "With under 0.02 states per eV and atom at the Fermi level the sums are unsure, since the k-meshes may miss or misjudge such small pockets of carriers. The valence and conduction bands overlap by next to nothing, if at all, so the number of carriers depends strongly on the temperature.", "These figures aren't quite converged: between the two densest k-meshes that were used, the lowest, the middle and the highest plasma frequency differ by 0.01, 0.01 and 0.02 eV, and their root mean square by 6%.", "A plasma frequency under 0.2 eV may be mostly the k-mesh's noise.", "The remaining notes are on the crystal's structure and ground state.", "The crystal lies 8 meV per atom above another structure of this formula, a measured one (COD 7209305) in space group P-62m.", "The ground state's bands, in r²SCAN, touch or overlap only slightly, and that functional can close a real gap."]}, "run_times": {"this_property": ["r²SCAN single point with band energies, 42 runs (18 atoms, 60 k-points): from 11 s (bands at 64 k-points) to 99 s (bands at 746 k-points) on 16 vCPUs, summing to 34 min.", "BoltzTraP2, band interpolation and Boltzmann transport, 5 runs (18 atoms, 3 bands): from 2 s (64 irreducible k-points) to 48 s (2,985 irreducible k-points) on 4 vCPUs (AMD EPYC), summing to 59 s.", "BoltzTraP2, band interpolation and Boltzmann transport, 2 runs (18 atoms, 3 bands): 2.9 min (8,084 irreducible k-points) and 19 min (16,748 irreducible k-points) on 32 vCPUs (Intel Xeon).", "Together these used 21 vCPU-hours."]}}